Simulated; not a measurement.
{"formula": "VCoSi", "space_group": "P2_1/m", "property": "electric field gradients and quadrupole couplings", "method": {"name": "r²SCAN", "program": "dft", "known_error": "In our tests on 74 crystals, none a known magnet or with a U, 83 quadrupole couplings lay typically 10% from the measured ones, but small ones can be far off, and in four salts with nearly degenerate d orbitals Fe's Mössbauer splittings were mostly 1.6 to 3 times too large."}, "notes": ["The gradients are for atoms at rest. Vzz is the tensor's principal value of largest size. A coupling is the size of eQVzz/h, for the isotope's tabulated quadrupole moment Q (Stone, IAEA, INDC(NDS)-0833, 2021). A site's number counts its element's sites in the structure's order.", "The gradients are those of the magnetic state, whose order, uneven filling of the orbitals or slight distortion can give a site a gradient or an asymmetry that the structure's symmetry forbids. Where it makes a site's atoms differ, the largest is given. An NQR line leaves out the hyperfine field of that order, which would split it.", "The remaining notes are on the crystal's structure and ground state.", "r²SCAN puts the magnetic metals Cr, Fe and Co too low in energy beside many of their compounds, so one that has been made can seem unstable, most of all where that element is among its competing phases.", "r²SCAN can give a metal moments that are too large, or that the real one lacks, and can choose the wrong order."], "caution": "Some of these results are doubtful; see the notes after them.", "structure": {"cell": {"a": 5.933, "b": 3.547, "c": 10.161, "beta": 90.34}, "sites": [["V", "2e", 0.0147, 0.25, 0.2047], ["V", "2e", 0.5259, 0.25, 0.1218], ["V", "2e", 0.6598, 0.25, 0.4207], ["Co", "2e", 0.0087, 0.25, 0.5899], ["Co", "2e", 0.1418, 0.25, 0.9596], ["Co", "2e", 0.6405, 0.25, 0.705], ["Si", "2e", 0.2356, 0.25, 0.4122], ["Si", "2e", 0.2711, 0.25, 0.7498], ["Si", "2e", 0.7642, 0.25, 0.9181]], "relaxed_in": "r²SCAN", "starting_structure": "a calculated one from the Alexandria database"}, "values": {"sites": {"V1": {"Vzz_1e21_V_per_m2": -1.91, "asymmetry": 0.67, "Vzz_axis": "towards a neighbouring Co", "isotope": "51V", "quadrupole_coupling_size_MHz": 2.4, "highest_NQR_line_MHz": 0.491}, "V2": {"Vzz_1e21_V_per_m2": -1.81, "asymmetry": 0.73, "Vzz_axis": "at 46° to its shortest bond (to Si)", "isotope": "51V", "quadrupole_coupling_size_MHz": 2.28, "highest_NQR_line_MHz": 0.46}, "V3": {"Vzz_1e21_V_per_m2": -1.67, "asymmetry": 0.59, "Vzz_axis": "at 17° to its shortest bond (to Si)", "isotope": "51V", "quadrupole_coupling_size_MHz": 2.09, "highest_NQR_line_MHz": 0.432}, "Co1": {"Vzz_1e21_V_per_m2": 1.41, "asymmetry": 0.04, "isotope": "59Co", "quadrupole_coupling_size_MHz": 14.3, "highest_NQR_line_MHz": 3.07}, "Co2": {"Vzz_1e21_V_per_m2": 1.29, "asymmetry": 0.94, "isotope": "59Co", "quadrupole_coupling_size_MHz": 13.1, "highest_NQR_line_MHz": 2.55}, "Co3": {"Vzz_1e21_V_per_m2": 2.45, "asymmetry": 0.44, "isotope": "59Co", "quadrupole_coupling_size_MHz": 24.9, "highest_NQR_line_MHz": 5.23}, "Si1": {"Vzz_1e21_V_per_m2": -1.46, "asymmetry": 0.67}, "Si2": {"Vzz_1e21_V_per_m2": -0.8, "asymmetry": 0.94}, "Si3": {"Vzz_1e21_V_per_m2": -1.2, "asymmetry": 0.89}}}, "ground_state": {"method": "r²SCAN", "program": "dft", "energy_above_hull_meV_per_atom": 30, "magnetic_order": "antiferromagnetic"}, "notes_on_the_results": {"notes": ["By Löwdin's projections, V1's d orbitals hold 4.01 electrons, and dxy + dx²−y² − (dxz + dyz)/2 − dz² is −0.04, with z along the axis of Vzz; V2's d orbitals hold 4.01 electrons, and dxy + dx²−y² − (dxz + dyz)/2 − dz² is −0.14, with z along the axis of Vzz; V3's d orbitals hold 3.98 electrons, and dxy + dx²−y² − (dxz + dyz)/2 − dz² is −0.02, with z along the axis of Vzz. These counts move charge from anions to cations, so they compare only between sites with like neighbours, and to about 0.03 electron. A positive imbalance makes Vzz more positive, but uneven p orbitals, which aren't counted, often outweigh it.", "At Co1, Co2, Co3, Si1, Si2 and Si3, a coarser mesh of k-points may change the gradient by up to a quarter, or by 0.04 × 10²¹ V/m² where it is small.", "Where the asymmetry is near 1, Vzz's sign and axis say little.", "The remaining notes are on the crystal's structure and ground state.", "The crystal lies 30 meV per atom above another structure of this formula, a measured one (COD 8102916) in space group Pnma."]}, "run_times": {"this_property": ["r²SCAN single point with electric field gradients, 2 runs (18 atoms, spin-polarised): 9.6 min (440 k-points) and 22 min (864 k-points) on 16 vCPUs (Intel Xeon).", "r²SCAN single point (18 atoms, 440 k-points, spin-polarised): 11 min on 16 vCPUs (Intel Xeon).", "Together these used 12 vCPU-hours."]}}